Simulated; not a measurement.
{"formula": "InSCl", "space_group": "P2_1/c", "property": "spin–orbit splittings at the band edges", "method": {"name": "r²SCAN with spin–orbit coupling", "program": "dft", "known_error": "In our tests on 11 semiconductors with no atom heavier than tellurium, r²SCAN's split-off energies were typically 5% under the measured ones (in Carrier and Wei, arXiv:cond-mat/0403409), while its gaps are usually too narrow, and its spin splittings have had only one test against measurement (Sakano et al., arXiv:1205.3005)."}, "notes": ["The bands, and so the gap, were made self-consistent with spin–orbit coupling, with no atom moved.", "The crystal has an inversion, which with time reversal keeps every level twofold, so no band's spins are split.", "The remaining notes are on the crystal's structure and ground state.", "The gap in r²SCAN+rVV10 is typically 20 to 30% too narrow, by our tests."], "caution": "The crystal's structure or ground state is in some doubt; see the notes after the results.", "values": {"r²SCAN_gap_without_the_coupling_eV": 2.88, "r²SCAN_gap_with_the_coupling_eV": 2.88, "valence_top_at": "Γ", "conduction_bottom_at": "Γ", "valence_spin_splitting_meV": 0, "valence_spin_splitting_coefficient_α_eV_Å": 0, "conduction_spin_splitting_meV": 0, "conduction_spin_splitting_coefficient_α_eV_Å": 0}, "structure": {"cell": {"a": 6.441, "b": 7.345, "c": 6.714, "beta": 112.4}, "sites": [["In", "4e", -0.0274, 0.1265, 0.2681], ["S", "4e", 0.2346, 0.622, 0.9741], ["Cl", "4e", 0.256, 0.1225, 0.0156]], "relaxed_in": "r²SCAN+rVV10", "starting_structure": "a calculated one, made by putting other elements into a structure from the Materials Project or the Crystallography Open Database and relaxing it with the learned potential PET-OMat"}, "ground_state": {"method": "r²SCAN+rVV10", "program": "dft", "energy_above_hull_meV_per_atom": 0, "magnetic_order": "none"}, "notes_on_the_results": {"notes": ["Without the coupling, neither edge is a threefold level that lies clear of the other bands, so no split-off energy is given.", "The remaining notes are on the crystal's structure and ground state.", "The crystal's relaxation moved far from the starting structure.", "Learned potentials relaxed some other structures of this formula and put them higher, and DFT didn't calculate them, so one may still be lower."]}, "run_times": {"this_property": ["r²SCAN single point, 2 runs (12 atoms): 8 s (45 k-points) and 34 s (150 k-points) on 4 vCPUs (Intel Xeon).", "r²SCAN single point with band energies (12 atoms, 45 k-points, bands at 98 k-points): 5 s on 16 vCPUs (AMD EPYC).", "r²SCAN single point with band energies (12 atoms, 45 k-points, bands at 5 k-points): 9 s on 4 vCPUs (Intel Xeon).", "r²SCAN+SOC single point with band energies (12 atoms, 45 k-points, with a search for the band edges over many further k-points): 18 s on 16 vCPUs (AMD EPYC).", "Together these used 9.5 vCPU-minutes."]}}